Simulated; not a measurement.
{"formula": "CmPoBr", "space_group": "P4/nmm", "property": "Bader charges", "method": {"name": "r²SCAN+rVV10, with Bader's analysis of the density", "program": "our DFT code", "known_error": "In our tests on over 100 crystals, our DFT code's and VASP's mean charges of an element differed by 0.01 e in the median, and by about 0.3 e at most, in perchlorates, where our DFT code's match a calculation with all the electrons."}, "notes": ["A Bader charge is not an oxidation state: in a salt it's usually smaller, and in an alloy it also counts how the atoms share the space.", "Our own script averages the atoms' charges, and gives any maximum of the density on a bond between two like atoms of a non-metal or metalloid to those atoms.", "The values leave out spin–orbit coupling.", "The remaining notes are on the crystal's structure and ground state.", "Nearly all the compounds of Cm and Po from which the hull is built are copies of like elements' compounds, so a missing competing phase is likelier than usual.", "Without spin–orbit coupling, the gap in r²SCAN+rVV10 of a compound of Pb, Bi or Po can be far wider than the real one, as it is in PbTe and Bi₂Te₃.", "With spin–orbit coupling a gap in r²SCAN+rVV10 is usually too narrow, so it needn't be nearer the real one than the gap without.", "r²SCAN+rVV10 can choose the wrong magnetic order, or give one to a crystal that really has none."], "caution": "The crystal's structure or ground state is in some doubt; see the notes after the results.", "values": {"mean_charges_e": {"Cm": 1.71, "Po": -0.99, "Br": -0.71}, "mean_basin_volumes_Å3": {"Cm": 21.6, "Po": 41.1, "Br": 26.5}}, "structure": {"origin_choice": 2, "cell": {"a": 4.609, "c": 8.392}, "sites": [["Cm", "2c", 0.25, 0.25, 0.2449], ["Po", "2c", 0.25, 0.25, 0.6345], ["Br", "2a", 0.75, 0.25, 0]], "relaxed_in": "r²SCAN+rVV10", "starting_structure": "a guess, made by putting other elements into another crystal's structure, with its cell estimated from like compounds, by learned potentials and a fit to DFT's volumes"}, "ground_state": {"method": "r²SCAN+rVV10", "program": "our DFT code", "energy_above_hull_meV_per_atom": 45, "magnetic_order": "ferromagnetic", "kind_of_order_is_decided_in_this_method": false}, "notes_on_the_results": {"notes": ["The remaining notes are on the crystal's structure and ground state.", "The magnetic order is undecided, since the lowest states are too close to rank with confidence.", "The gap depends on the order: in r²SCAN+rVV10 and on the same k-points, another state, with opposed spins and no net moment, has a gap that is 0.43 eV wider."]}, "run_times": {"this_property": ["Our DFT code, r²SCAN+rVV10 single point with Bader charges (6 atoms, 192 k-points, spin-polarised): 82 s on 4 vCPUs (Intel Xeon)."]}}